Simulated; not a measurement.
{"formula": "Ga3AlSb4", "space_group": "P-43m", "property": "phonon spectrum", "method": {"name": "harmonic phonons by finite displacements in r²SCAN+rVV10", "program": "The DFT code for the forces and phonopy 4.13 for the interpolation, with our own scripts for the force constants and sums", "known_error": "In our tests of r²SCAN on insulators without moments, the highest optical frequency at Γ, without any longitudinal shift, was typically 1.3% from the measured one (91 crystals) and the entropy at 298 K 1.2% (62), with nine in ten within about 6 and 4%, but one soft polar mode was 30% too low."}, "notes": ["The force constants are from frozen waves at 4 distinct wavevectors, on a superlattice that is at least 12 Å across.", "The LO–TO splitting is from Born charges and ε∞ found by perturbation theory with r²SCAN.", "The optical frequencies at Γ are without the shift of the longitudinal modes.", "The sums over the modes are given whether or not the crystal survives to each temperature, and leave out anharmonicity and thermal expansion.", "An instability between the calculated wavevectors could be missed, as could a weak one to a uniform strain.", "The Debye temperature is that of a Debye spectrum with the same mean frequency, and can lie far from the usual one, which rests on the sound waves.", "The dispersion's lines are in the reciprocal axes of the conventional cell, and run from Γ up to the wave that doubles the primitive cell. A point with * is interpolated, which is least sure for the lowest branches, and can make a real mode imaginary. At ζ = 0 the longitudinal modes have their shift for that direction.", "The values leave out spin–orbit coupling.", "The remaining notes are on the crystal's structure and ground state.", "Without spin–orbit coupling, a narrow gap in r²SCAN+rVV10 of a compound of Sb, Te, Hg or Tl can be too wide as well as too narrow.", "With spin–orbit coupling a gap in r²SCAN+rVV10 is usually too narrow, so it needn't be nearer the real one than the gap without."], "structure": {"cell": {"a": 6.119}, "sites": [["Ga", "3c", 0, 0.5, 0.5], ["Al", "1a", 0, 0, 0], ["Sb", "4e", 0.2507, 0.2507, 0.2507]], "relaxed_in": "r²SCAN+rVV10", "starting_structure": "an ordered model of a disordered alloy, made by putting other elements into a structure from the Materials Project or the Crystallography Open Database and relaxing it with the learned potential PET-OMat"}, "values": {"has_imaginary_modes": false, "highest_frequency_cm-1": 324, "optical_frequencies_at_gamma_cm-1": [56, 56, 56, 63, 63, 63, 159, 159, 163, 207, 207, 207, 208, 208, 208, 220, 220, 220, 320, 320, 320], "highest_longitudinal_frequency_at_gamma_cm-1": 324, "frequencies_at_zone_boundary_cm-1": {"R": [44, 44, 44, 45, 45, 49, 49, 49, 155, 155, 155, 158, 201, 208, 208, 208, 216, 216, 217, 217, 217, 321, 321, 321], "X": [52, 52, 56, 56, 77, 85, 86, 86, 102, 111, 140, 143, 189, 189, 209, 209, 210, 210, 212, 217, 227, 307, 307, 324], "M": [54, 56, 59, 59, 80, 80, 80, 90, 125, 126, 126, 126, 196, 197, 203, 203, 210, 211, 218, 219, 219, 307, 307, 321]}, "dispersion_cm-1": {"(ζ, 0, 0)": {"ζ = 0": [0, 0, 0, 56, 56, 56, 63, 63, 63, 159, 159, 163, 207, 207, 207, 208, 208, 208, 220, 220, 226, 320, 320, 324], "ζ = 1/8*": [17, 17, 28, 58, 58, 59, 65, 65, 66, 155, 156, 161, 204, 204, 208, 208, 208, 209, 219, 219, 227, 318, 318, 324], "ζ = 1/4*": [32, 32, 55, 60, 60, 66, 73, 73, 75, 143, 150, 154, 199, 199, 208, 208, 210, 213, 216, 216, 227, 314, 314, 324], "ζ = 3/8*": [45, 45, 59, 59, 74, 78, 82, 82, 86, 127, 143, 147, 192, 192, 208, 208, 212, 212, 212, 216, 227, 309, 309, 324], "ζ = 1/2": [52, 52, 56, 56, 77, 85, 86, 86, 102, 111, 140, 143, 189, 189, 209, 209, 210, 210, 212, 217, 227, 307, 307, 324]}, "(ζ, ζ, 0)": {"ζ = 0": [0, 0, 0, 56, 56, 56, 63, 63, 63, 159, 159, 163, 207, 207, 207, 208, 208, 208, 220, 220, 226, 320, 320, 324], "ζ = 1/8*": [19, 25, 41, 58, 60, 61, 65, 67, 72, 152, 153, 158, 203, 205, 206, 207, 210, 210, 218, 219, 225, 317, 318, 322], "ζ = 1/4*": [36, 49, 62, 67, 68, 69, 75, 77, 89, 137, 139, 147, 194, 202, 203, 209, 212, 213, 216, 217, 220, 313, 314, 318], "ζ = 3/8*": [48, 61, 64, 65, 69, 77, 81, 91, 106, 127, 128, 138, 192, 198, 203, 210, 211, 213, 216, 217, 218, 309, 310, 318], "ζ = 1/2": [54, 56, 59, 59, 80, 80, 80, 90, 125, 126, 126, 126, 196, 197, 203, 203, 210, 211, 218, 219, 219, 307, 307, 321]}, "(ζ, ζ, ζ)": {"ζ = 0": [0, 0, 0, 56, 56, 56, 63, 63, 63, 159, 159, 163, 207, 207, 207, 208, 208, 208, 220, 220, 226, 320, 320, 324], "ζ = 1/8*": [25, 25, 52, 58, 61, 61, 69, 69, 75, 150, 150, 155, 204, 204, 204, 207, 211, 211, 218, 218, 224, 317, 317, 321], "ζ = 1/4*": [41, 41, 57, 61, 61, 78, 78, 85, 103, 138, 138, 142, 199, 201, 201, 208, 213, 213, 217, 217, 218, 314, 314, 317], "ζ = 3/8*": [45, 45, 49, 53, 53, 60, 60, 66, 139, 148, 148, 151, 200, 204, 204, 211, 213, 215, 215, 217, 217, 318, 318, 319], "ζ = 1/2": [44, 44, 44, 45, 45, 49, 49, 49, 155, 155, 155, 158, 201, 208, 208, 208, 216, 216, 217, 217, 217, 321, 321, 321]}}, "density_of_states": {"bin_width_cm-1": 20, "percent_of_modes": [0, 2, 12, 16, 6, 2, 6, 7, 0, 7, 29, 2, 0, 0, 0, 11, 2]}, "mean_frequency_cm-1": 161, "mean_frequency_by_element_cm-1": {"Ga": 163, "Al": 283, "Sb": 128}, "debye_temperature_of_the_mean_frequency_K": 308, "widest_gap_cm-1": 80, "branch_groups": [{"branches": 12, "range_cm-1": [0, 163], "kinetic_energy_percent": {"Sb": 72, "Ga": 25}}, {"branches": 9, "range_cm-1": [189, 227], "kinetic_energy_percent": {"Ga": 67, "Sb": 33}}, {"branches": 3, "range_cm-1": [307, 324], "kinetic_energy_percent": {"Al": 86, "Sb": 13}}], "zero_point_energy_meV_per_atom": 29.9, "vibrational_free_energy_meV_per_atom": {"50 K": 29, "100 K": 24, "200 K": 2, "298 K": -31, "600 K": -174, "1000 K": -423}, "vibrational_entropy_J_per_K_mol_atoms": {"50 K": 5.4, "100 K": 13.9, "200 K": 27.3, "298 K": 36.4, "600 K": 53.3, "1000 K": 65.9}, "isochoric_heat_capacity_J_per_K_mol_atoms": {"50 K": 8.7, "100 K": 16.2, "200 K": 21.9, "298 K": 23.4, "600 K": 24.6, "1000 K": 24.8}, "isochoric_specific_heat_at_298_K_J_per_g_K": 0.259, "mean_on_site_force_constant_N_per_m": {"Ga": 128, "Al": 138, "Sb": 153}, "rms_displacement_along_one_axis_at_298_K_Å": {"Ga": 0.107, "Al": 0.105, "Sb": 0.098}, "rms_displacement_along_one_axis_at_0_K_Å": {"Ga": 0.045, "Al": 0.054, "Sb": 0.039}}, "ground_state": {"method": "r²SCAN+rVV10", "program": "dft", "energy_above_hull_meV_per_atom": 2, "magnetic_order": "none"}, "notes_on_the_results": {"notes": ["The zone's boundary is listed only where a wave doubles the cell. The softest mode there has 62% of its kinetic energy on Sb and 38% on Ga. Ga moves furthest."]}, "run_times": {"this_property": ["r²SCAN+rVV10 single point (8 atoms, 256 k-points): 11 s on 4 vCPUs (AMD EPYC).", "r²SCAN+rVV10 single point, 14 runs: from 13 s (8 atoms, 256 k-points) to 37 s (16 atoms, 128 k-points) on 16 vCPUs (AMD EPYC), summing to 6.2 min.", "r²SCAN DFPT permittivity and Born charges with their ground state (8 atoms, 256 k-points, 256-point k-mesh for the density and further k-points of its own for the field's response): 25 s on 16 vCPUs (AMD EPYC).", "phonopy, phonon spectrum and thermal properties from given force constants (8 atoms): 2 s on 4 vCPUs (AMD EPYC).", "phonopy, phonon density of states from given force constants (8 atoms): 2 s on 4 vCPUs (AMD EPYC).", "phonopy, phonon dispersion from given force constants (8 atoms): 2 s on 4 vCPUs (AMD EPYC).", "Together these used 1.8 vCPU-hours."]}}